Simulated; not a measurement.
{"formula": "Ag3PSe4", "space_group": "Pmn2_1", "property": "point defect", "of": {"defect": "Se vacancy", "site": ["Se", "2a", 0, 0.0645, 0.5694]}, "method": {"name": "r²SCAN supercell at one k-point, searched from several starting structures in PBEsol, corrected for its size, and set against HSE06's band edges", "program": "VASP 6.6.1, with our DFT code for the band edges and the permittivity, and pydefect 0.10.1 for the correction", "known_error": "Seven anion vacancies' levels were 0.6 eV from measured ones on average; formation energies were 0.5 eV off for Schottky and Frenkel pairs, nearly all in halides, and a like calculation of neutral oxygen vacancies was 0.8 eV off."}, "notes": ["Only the nearest neighbours are listed, so longer bonds may be left out.", "The remaining notes are on the crystal's structure and ground state.", "r²SCAN puts Cu's and Ag's filled d levels too high, so such a compound's gap is typically 0.6 to 1.1 eV too narrow, and can close."], "caution": "Some of these results are doubtful; see the notes after them.", "values": {"host_band_gap_eV": 1.41, "stable_charges": [0], "further_charges_may_be_stable": true, "transition_levels": [], "formation_energy_with_fermi_level_at_valence_band_top_eV": {"0": 1.15}, "formation_energy_with_fermi_level_in_mid_gap_eV": 1.15, "growth_for_these_energies": {"favours_the_defect": "most", "chemical_potentials_from_elements_at_0_K_eV": {"Se": 0.0}, "in_equilibrium_with": ["solid Ag₂PSe₃ from the Materials Project", "solid Ag₇PSe₆ from the Materials Project"]}}, "structure": {"cell": {"a": 7.959, "b": 7.343, "c": 6.674}, "sites": [["Ag", "2a", 0, 0.1622, 0], ["Ag", "4b", 0.2045, 0.2793, 0.3778], ["P", "2a", 0, 0.7984, 0.4077], ["Se", "2a", 0, 0.0645, 0.5694], ["Se", "2a", 0, 0.8105, 0.0744], ["Se", "4b", 0.2252, 0.6372, 0.5032]], "relaxed_in": "r²SCAN", "starting_structure": "a calculated one from the Materials Project"}, "ground_state": {"method": "r²SCAN", "program": "our DFT code", "energy_above_hull_meV_per_atom": 2, "magnetic_order": "none"}, "notes_on_the_results": {"notes": ["Charges from +2 to 0 were calculated, in a supercell of 48 atoms whose images lie 9.9 Å apart. There, at one mean-value k-point, away from Γ, VASP relaxed seven defect structures with PBEsol, and then, with r²SCAN, the best at each charge that the defect held. A relaxation stops, often at its first step in the second functional, once it is predicted to gain under 4 meV more in the first or 8 meV in the second, and that gain is counted. One that runs out of steps may have up to 50 meV left. The size correction (after Kumagai and Oba) uses a static permittivity of 10.7 to 11.8 by axis. Of three sites it is on the one that is lowest at a charge of +2, by 0.03 and 0.19 eV in PBEsol. Its other charges were started only there, and on another site its levels may differ.", "Aligned by the mean electrostatic potential, HSE06's valence-band top lies 0.38 eV below r²SCAN's, and its conduction-band bottom 0.21 eV above r²SCAN's, whose gap is 0.82 eV with the supercell's settings. Unless it is said below, a deep level stays put while those edges move, so its depth changes by that edge's shift.", "The defect is neutral at every Fermi level, with no level in the gap.", "At a charge of 0, one Ag atom nearby moves 1.4 Å away from the site, and then has 3 Se at 2.54 to 2.58 Å, while one other Ag atom moves 1.2 Å away from the site.", "These energies put the crystal 2 meV per atom above its competing phases of other formulas, which is within the functional's error, so it is taken as level with them, which narrows the chemical potentials' range or fixes them.", "No run was made at a negative charge, since the search stops where PBEsol shows no level of the defect's own for more electrons, so such a state isn't ruled out.", "The remaining notes are on the crystal's structure and ground state.", "The crystal's relaxation moved far from the starting structure."]}, "run_times": {"this_property": ["Our DFT code, r²SCAN single point (16 atoms, 36 k-points): 24 s on 4 vCPUs (AMD EPYC).", "Our DFT code, HSE06 single point with band energies (16 atoms, 54 k-points, bands at 1 k-point): 6.0 min on 16 vCPUs (Intel Xeon).", "Our DFT code, r²SCAN single point with band energies (16 atoms, 54 k-points, bands at 4 k-points): 28 s on 4 vCPUs (AMD EPYC).", "Our DFT code, r²SCAN DFPT Γ-point phonons, permittivity and Born charges with their ground state (16 atoms, 72 k-points, 252-point k-mesh for the density and further k-points of its own for the field's response): 6.7 min on 16 vCPUs (Intel Xeon).", "pydefect, finite-size charge corrections, 5 runs: 2 s each on 4 vCPUs, summing to 10 s.", "Its runs, timed or not, include those on the perfect crystal, and any on an element, but not those behind its hull of competing phases."]}}